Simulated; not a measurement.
{"molecule": "NiMe2", "what": "How dimethylnickel ionises, takes up an electron and breaks into ions, in the gas", "formula": "C2H6Ni", "ligands": {"Me": "methyl"}, "about": "Each species is calculated as one molecule in vacuum, in its lowest form found. Molecules are chosen to fill series, and some have never been made.", "series": ["The ions of MMe2, in the gas", "The ions of NiX2, in the gas", "Ions by the loss of Me from MMe2, in the gas", "Ions by the loss of X from NiX2, in the gas"], "method": {"program": "PySCF 2.15.1, with density fitting. Our own code converges most of its orbitals, by direct minimisation, moves the atoms, and does some of its sums in a faster order.", "structures": "Relaxed in ωB97X-D3(BJ) and def2-TZVP (def2-SVP on C and H past 12 atoms), with core potentials beyond Kr, and with diffuse s and p functions for an anion. Differences of its forces gave the harmonic vibrations. Hirshfeld's charges and spins rest on spherical, spin-restricted Hartree–Fock atoms in their ground configurations, with fractional fillings.", "search": "A neutral's shapes, conformers and spins were searched with the learned potential OrbMol-v2, and then with DFT. Each ion was relaxed in its likely spins, first in def2-SVP, from the neutral's structure, from forms that the potential proposed and, with up to 8 atoms, from stretched and bent ones. It's the lowest form that any start reached, even if its bonds changed. Other isomers weren't searched for, and may lie lower.", "energies": "Differences of single points on those structures, with all electrons and scalar relativity (X2C), in x2c-TZVPPall with diffuse s, p and d functions (on H, x2c-TZVPall with a diffuse s). Each electronic state is the lowest found in ωB97X-D3(BJ), and the other methods start from it. Open shells are unrestricted, and so is a singlet where that was found to lower it. The main method is ωB97M-V, whose VV10 term is added after convergence, and B2GP-PLYP is a double hybrid. Each species has the spin that is lowest in ωB97M-V, unless all three other functionals put another lower. PBE0, and r²SCAN more so, tend to spread a hole or an extra electron too widely, which makes such ions too stable. An anion counts only if it holds its electron, in ωB97M-V and at its own structure, since the energy of one that doesn't depends on the basis.", "CCSD(T)": "On BHandHLYP's determinant of the same state, in x2c-QZVPPall with diffuse s to f functions (on H, x2c-TZVPPall with diffuse s and p). The empty orbitals are cut to the natural ones with fillings over about 10⁻⁴, and MP2 adds the rest. The valence is correlated, with the outer core of groups 1 to 12 and the filled d shell of groups 13 and 14. It isn't extrapolated to a complete basis.", "shared_terms": "Every method's value includes the same spin–orbit shift, from two-component X2C with Boettger's screening, in a split-valence basis, with 30% exact and 70% non-collinear Slater exchange, whose spin part is scaled where a transition metal's spin would otherwise change. In tests that scaling itself lowered a state by up to 0.14 eV (2% of an ionisation energy), and which states had it isn't recorded. The shift can also miss much of a degenerate level's lowering, which matters most in small radicals of heavy metals. Adiabatic values and thresholds are for 0 K, with the same unscaled zero-point energies. Vertical ones have none. An affinity is positive where the anion lies below the neutral.", "neutrals_whose_search_was_refined_in_PBE0-D3(BJ)_in_dft": ["NiMe2", "CH3"]}, "checks_against_measurements": ["On 24 measured vertical ionisation energies of transition metals' compounds (d⁰ and d¹⁰ halides and oxides, metallocenes and two carbonyls), ωB97M-V is off by a mean of 0.22 eV (2.3%), which passes the limit of 5% that was set beforehand, as do its trends. It had no case like this one, so this counts as unchecked.", "On 23 measured adiabatic ionisation energies of transition metals' compounds (small oxides, carbonyls, Cp compounds and three monofluorides), ωB97M-V is off by a mean of 0.22 eV (2.9%), which passes the limit of 5% that was set beforehand, as do its trends. It had no case like this one, so this counts as unchecked.", "On 36 measured adiabatic electron affinities of transition metals' compounds (mostly oxides and carbonyls, with only two halides), ωB97M-V is off by a mean of 0.20 eV (9.8%), which passes the limit of 12% that was set beforehand, as do its trends. It had no case like this one, so this counts as unchecked.", "On 14 measured vertical detachment energies (two thirds of them of metal halides' closed-shell anions), ωB97M-V is off by a mean of 0.13 eV (2.7%), but that is too few to judge. It gave no value for 1 more. Its mean signed error is -2.0%, and its largest is 0.22 eV. Its differences between related molecules are 17% off, and 5 of the 5 that are clearly not zero have the right sign. The other methods' mean errors are PBE0-D3(BJ) 11.1% on 14, r²SCAN-D4 15.0% on 14, B2GP-PLYP-D3(BJ) 5.4% on 14, CCSD(T) 1.2% on 14.", "On 16 measured thresholds of dissociative ionisation (of halomethanes, three hydrides and three carbonyls), ωB97M-V is off by a mean of 0.25 eV (2.1%), which passes the limit of 3% that was set beforehand, as do its trends. It had no case like this one, so this counts as unchecked.", "Vertical affinities and the other thresholds have no check of their own."], "check_of_the_search": "120 of these molecules, of up to 25 atoms, were drawn at random and calculated again from other starts, with twice the search. Of 63 main-group ones, 59 kept their ionisation energies and adiabatic affinity within 0.05 eV (about 0.5% of an ionisation energy), and in 1 a value changed by over 0.2 eV or only one search found the ion. Of 57 with a transition metal, 54 kept their ionisation energies and adiabatic affinity within 0.05 eV (about 0.5% of an ionisation energy), and in none a value changed by over 0.2 eV or only one search found the ion.", "check_in_a_second_code": "Psi4 1.11 repeated ωB97M-V's single points for 56 small molecules drawn at random, from its own first guess and with no search for the electronic state. Of 99 adiabatic ionisation energies and affinities, 88 agree within 0.02 eV (about 0.2% of an ionisation energy, or 1% of an affinity), and 9 differ by over 0.1 eV. In 8 of those Psi4's total energies are the higher, as they would be if it stopped in a higher state. The median difference is 0.3 meV. ", "doubts": ["Some of these results are doubtful; see the notes after them."], "ionisation": {"vertical_ionisation_energy": {"eV": {"ωB97M-V": 8.77, "PBE0-D3(BJ)": 8.57, "r²SCAN-D4": 8.47, "B2GP-PLYP-D3(BJ)": 8.71, "CCSD(T)": 8.67}, "agreement": "They agree on its sign, and span 0.30 eV (3% of ωB97M-V's).", "of_which_eV": {"spin–orbit": 0.0}}, "adiabatic_ionisation_energy": {"eV": {"ωB97M-V": 7.7, "PBE0-D3(BJ)": 7.61, "r²SCAN-D4": 7.55, "B2GP-PLYP-D3(BJ)": 7.7, "CCSD(T)": 7.49}, "agreement": "They agree on its sign, and span 0.21 eV (3% of ωB97M-V's).", "of_which_eV": {"zero-point": 0.06, "spin–orbit": 0.0}}, "the_ion's_relaxation_from_the_neutral's_structure_in_ωB97M-V_eV": -1.14, "the_orbital_that_is_emptied_in_ωB97M-V": {"percent_on": {"C 2p": 81, "Ni 3d": 6, "C 2s": 6, "beyond the free atoms' filled and partly filled shells": 5}, "rms_radius_Å": 2.0, "without_that_electron_it_is_a": "doublet"}}, "attachment": {"vertical_electron_affinity": {"eV": {"ωB97M-V": 1.14, "PBE0-D3(BJ)": 1.08, "r²SCAN-D4": 1.16, "B2GP-PLYP-D3(BJ)": 0.38, "CCSD(T)": 1.41}, "agreement": "They agree on its sign, and span 1.03 eV (90% of ωB97M-V's).", "of_which_eV": {"spin–orbit": 0.0}}, "adiabatic_electron_affinity": {"eV": {"ωB97M-V": 1.61, "PBE0-D3(BJ)": 1.47, "r²SCAN-D4": 1.42, "B2GP-PLYP-D3(BJ)": 1.79, "CCSD(T)": 1.77}, "agreement": "They agree on its sign, and span 0.37 eV (23% of ωB97M-V's).", "of_which_eV": {"zero-point": 0.06, "spin–orbit": 0.02}}, "anion's_vertical_detachment_energy": {"eV": {"ωB97M-V": 1.69, "PBE0-D3(BJ)": 1.56, "r²SCAN-D4": 1.69, "B2GP-PLYP-D3(BJ)": 1.74, "CCSD(T)": 1.77}, "agreement": "They agree on its sign, and span 0.21 eV (12% of ωB97M-V's).", "of_which_eV": {"spin–orbit": 0.01}}, "the_ion's_relaxation_from_the_neutral's_structure_in_ωB97M-V_eV": -0.38, "the_extra_electron's_orbital_in_the_relaxed_anion_in_ωB97M-V": {"percent_on": {"Ni 3d": 67, "Ni 4s": 28}, "rms_radius_Å": 1.3, "without_that_electron_it_is_a": "triplet"}}, "breaking": {"a_threshold_is": "The least energy that an electron has to bring, for two parts at rest in their lowest forms. An ion can appear later than that, since no barrier or rate of breaking is calculated, and attachment happens only at the molecule's resonances, which aren't calculated either. A negative threshold means that the step gives out energy. To break a bond into neutrals or an ion pair, an electron usually has to excite the molecule first, which can take several eV more than the energy given. Only the breaks that are listed were calculated, and another, such as one within a ligand or the loss of H2 or HX, may need less.", "breaks": [{"parts": [{"species": "NiMe", "name": "methylnickel", "spins": {"NiMe": "doublet", "NiMe⁺": "triplet", "NiMe⁻": "triplet"}, "in_ωB97M-V_eV": {"adiabatic ionisation energy": 8.09, "adiabatic electron affinity": 0.37}}, {"species": "CH3", "name": "methyl radical", "spins": {"CH3": "doublet", "CH3⁺": "singlet", "CH3⁻": "singlet"}, "in_ωB97M-V_eV": {"adiabatic ionisation energy": 9.74, "adiabatic electron affinity": 0.05}}], "thresholds": [{"bond dissociation energy at 0 K": "NiMe2 → NiMe + CH3", "eV": {"ωB97M-V": 1.81, "PBE0-D3(BJ)": 1.86, "r²SCAN-D4": 1.93, "B2GP-PLYP-D3(BJ)": 2.12, "CCSD(T)": 1.83}, "agreement": "They agree on its sign, and span 0.31 eV (17% of ωB97M-V's).", "of_which_eV": {"zero-point": -0.13, "spin–orbit": -0.01}}, {"dissociative ionisation": "e⁻ + NiMe2 → NiMe⁺ + CH3 + 2 e⁻", "eV": {"ωB97M-V": 9.9, "PBE0-D3(BJ)": 9.79, "r²SCAN-D4": 9.91, "B2GP-PLYP-D3(BJ)": 9.77, "CCSD(T)": 9.92}, "agreement": "They agree on its sign, and span 0.15 eV (2% of ωB97M-V's).", "of_which_eV": {"zero-point": -0.14, "spin–orbit": 0.0}, "dissociation_energy_of_NiMe2⁺_into_these_in_ωB97M-V_eV": 2.2}, {"dissociative ionisation": "e⁻ + NiMe2 → NiMe + CH3⁺ + 2 e⁻", "eV": {"ωB97M-V": 11.55, "PBE0-D3(BJ)": 11.85, "r²SCAN-D4": 12.08, "B2GP-PLYP-D3(BJ)": 11.89, "CCSD(T)": 11.63}, "agreement": "They agree on its sign, and span 0.53 eV (5% of ωB97M-V's).", "of_which_eV": {"zero-point": -0.09, "spin–orbit": -0.01}, "dissociation_energy_of_NiMe2⁺_into_these_in_ωB97M-V_eV": 3.85}, {"dissociative attachment": "e⁻ + NiMe2 → NiMe⁻ + CH3", "eV": {"ωB97M-V": 1.44, "PBE0-D3(BJ)": 1.38, "r²SCAN-D4": 1.34, "B2GP-PLYP-D3(BJ)": 1.6, "CCSD(T)": 1.41}, "agreement": "They agree on its sign, and span 0.26 eV (18% of ωB97M-V's).", "of_which_eV": {"zero-point": -0.17, "spin–orbit": -0.01}, "dissociation_energy_of_NiMe2⁻_into_these_in_ωB97M-V_eV": 3.05}, {"dissociative attachment": "e⁻ + NiMe2 → NiMe + CH3⁻", "eV": {"ωB97M-V": 1.76, "PBE0-D3(BJ)": 1.93, "r²SCAN-D4": 2.06, "B2GP-PLYP-D3(BJ)": 2.17, "CCSD(T)": 1.77}, "agreement": "They agree on its sign, and span 0.41 eV (23% of ωB97M-V's).", "of_which_eV": {"zero-point": -0.16, "spin–orbit": -0.01}, "dissociation_energy_of_NiMe2⁻_into_these_in_ωB97M-V_eV": 3.37}, {"ion pair": "e⁻ + NiMe2 → NiMe⁺ + CH3⁻ + e⁻", "eV": {"ωB97M-V": 9.85, "PBE0-D3(BJ)": 9.86, "r²SCAN-D4": 10.04, "B2GP-PLYP-D3(BJ)": 9.82, "CCSD(T)": 9.87}, "agreement": "They agree on its sign, and span 0.22 eV (2% of ωB97M-V's).", "of_which_eV": {"zero-point": -0.17, "spin–orbit": 0.0}}]}], "notes": ["In ωB97M-V the lowest dissociative ionisation here is e⁻ + NiMe2 → NiMe⁺ + CH3 + 2 e⁻, at 9.90 eV. It's the lowest in the other methods too.", "In ωB97M-V the lowest dissociative attachment here is e⁻ + NiMe2 → NiMe⁻ + CH3, at 1.44 eV. It's the lowest in the other methods too."]}, "structures": [{"species": "NiMe2", "spin": "triplet", "⟨S²⟩_in_ωB97M-V": 2.01, "spins_relaxed": ["singlet", "triplet"], "electronic_energies_of_other_low_spins_over_this_one_eV": {"singlet": {"ωB97M-V": 0.12, "PBE0-D3(BJ)": 0.14, "r²SCAN-D4": -0.14, "B2GP-PLYP-D3(BJ)": -0.52}}, "in_ωB97X-D3(BJ)": {"parts": [{"part": "Ni", "count": 1, "Hirshfeld_charge_e": 0.4, "Hirshfeld_spin": 1.71}, {"part": "Me", "count": 2, "distances_Å": {"Ni–C": 1.948}, "Hirshfeld_charge_e": -0.2, "Hirshfeld_spin": 0.15}], "angles_degrees": {"C–Ni–C": [140]}, "zero_point_energy_eV": 1.89, "atoms_Å": "Ni 0.000 0.000 0.000; C -0.264 -1.927 -0.102; H -0.964 -2.250 0.679; H 0.680 -2.459 0.043; H -0.680 -2.213 -1.073; C 1.006 1.414 -0.885; H 0.725 1.492 -1.940; H 2.081 1.225 -0.823; H 0.798 2.378 -0.403"}}, {"species": "NiMe2⁺", "spin": "doublet", "⟨S²⟩_in_ωB97M-V": 0.78, "spins_relaxed": ["doublet", "quartet"], "starts_relaxed": {"by the learned potential": 22, "by DFT": 3}, "in_ωB97X-D3(BJ)": {"parts": [{"part": "Ni", "count": 1, "Hirshfeld_charge_e": 0.66, "Hirshfeld_spin": 1.07}, {"part": "Me", "count": 2, "distances_Å": {"Ni–C": 1.888}, "Hirshfeld_charge_e": 0.17, "Hirshfeld_spin": -0.04}], "angles_degrees": {"C–Ni–C": [87]}, "zero_point_energy_eV": 1.955, "atoms_Å": "Ni 0.000 0.000 0.000; C 0.271 -0.640 -1.756; H -0.596 -0.569 -2.405; H 1.034 0.113 -2.011; H 0.684 -1.646 -1.713; C -1.532 -1.103 0.045; H -1.683 -1.008 1.132; H -2.331 -0.633 -0.525; H -1.358 -2.134 -0.248"}}, {"species": "NiMe2⁻", "spin": "doublet", "⟨S²⟩_in_ωB97M-V": 0.76, "spins_relaxed": ["doublet", "quartet"], "starts_relaxed": {"by the learned potential": 18, "by DFT": 3}, "in_ωB97X-D3(BJ)": {"parts": [{"part": "Ni", "count": 1, "Hirshfeld_charge_e": -0.08, "Hirshfeld_spin": 1.02}, {"part": "Me", "count": 2, "distances_Å": {"Ni–C": 1.989}, "Hirshfeld_charge_e": -0.46, "Hirshfeld_spin": -0.01}], "angles_degrees": {"C–Ni–C": [180]}, "zero_point_energy_eV": 1.827, "atoms_Å": "Ni 0.000 0.000 0.000; C -1.353 0.832 1.198; H -2.167 1.320 0.635; H -0.927 1.608 1.857; H -1.831 0.093 1.863; C 1.354 -0.832 -1.197; H 0.927 -1.602 -1.861; H 1.839 -0.093 -1.856; H 2.163 -1.328 -0.633"}}], "notes_on_the_results": {"doubts": ["The double hybrid lies 0.71 eV outside the other functionals' range for the vertical electron affinity. Either side may be wrong, as where one determinant describes a species badly.", "The methods disagree on the spin of NiMe2: the singlet is lower in r²SCAN-D4 and B2GP-PLYP-D3(BJ), by up to 0.52 eV. The relaxed NiMe2 is taken as the triplet in every method.", "In the reference determinant of CCSD(T), NiMe2⁺ is a mixture of spins (⟨S²⟩ is 0.96, against 0.75 for a pure doublet), which makes CCSD(T) and B2GP-PLYP-D3(BJ) less sure.", "In the reference determinant of B2GP-PLYP-D3(BJ), NiMe2⁻ is a mixture of spins (⟨S²⟩ is 1.05, against 0.75 for a pure doublet), which makes B2GP-PLYP-D3(BJ) less sure.", "In the reference determinant of B2GP-PLYP-D3(BJ), NiMe is a mixture of spins (⟨S²⟩ is 1.45, against 0.75 for a pure doublet), which makes B2GP-PLYP-D3(BJ) less sure.", "The methods disagree on the spin of NiMe⁻: the singlet is lower in B2GP-PLYP-D3(BJ), by up to 0.56 eV. The relaxed NiMe⁻ is taken as the triplet in every method.", "In ωB97M-V, NiMe2⁺ at the neutral's structure is a mixture of spins (⟨S²⟩ is 1.26, against 0.75 for a pure doublet), and no energy is corrected for that.", "In the reference determinant of B2GP-PLYP-D3(BJ), NiMe2⁻ at the neutral's structure is a mixture of spins (⟨S²⟩ is 1.62, against 0.75 for a pure doublet), which makes B2GP-PLYP-D3(BJ) less sure.", "In B2GP-PLYP-D3(BJ), NiMe2⁻ at the neutral's structure slid away from the electronic state that it started in."]}, "run_times": ["ωB97X-D3(BJ) relaxations of a neutral species, with its vibrations, and its single points in four functionals and with spin–orbit coupling, and its ions at that structure, its Hartree–Fock orbitals and its dipole in small fields, in PySCF, 3 runs (4 to 9 atoms): 35 to 645 s each on 4 vCPUs (AMD EPYC, Intel Xeon).", "CCSD(T) in a quadruple-zeta basis, in PySCF, 9 runs (5 to 9 atoms): 117 to 749 s each on 8 vCPUs (AMD EPYC, Intel Xeon).", "search over the ions' shapes, conformers and spins, with the learned potential OrbMol-v2, 3 runs (4 to 9 atoms): 16 to 34 s each on 4 vCPUs (AMD EPYC).", "ωB97X-D3(BJ) relaxations of a cation, with its vibrations, and its single points in four functionals and with spin–orbit coupling, in PySCF, 3 runs (4 to 9 atoms): 17 to 409 s each on 4 vCPUs (AMD EPYC).", "ωB97X-D3(BJ) relaxations of an anion, with its vibrations, and its single points in four functionals and with spin–orbit coupling, in PySCF, 3 runs (4 to 9 atoms): 29 to 984 s each on 4 vCPUs (AMD EPYC).", "search over shapes, conformers and spins, with the learned potential OrbMol-v2 (5 atoms): 13 s on 4 vCPUs (Intel Xeon).", "CCSD(T) in a quadruple-zeta basis, in PySCF, 3 runs (4 atoms): 9 to 14 s each on 4 vCPUs (AMD EPYC)."]}